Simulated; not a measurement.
{"formula": "VMoCrMn", "space_group": "F-43m", "property": "plasma frequency and Fermi velocity", "method": {"name": "r²SCAN", "program": "The DFT code and BoltzTraP2 26.3.1", "known_error": "In our tests on 28 metals, its plasma frequencies missed the measured ones by 13% in the median and were mostly too high, most of all in the magnets Fe and FeSn, at 1.7 and 2.6 times the measured."}, "notes": ["BoltzTraP2 interpolated the bands from 2024 irreducible k-points. The sums over the Fermi surface are at 300 K, without spin–orbit coupling. The plasma frequency is Drude's, unscreened. All electrons are taken to have one mean free path λ, which isn't calculated. Correlations that make electrons heavier are left out.", "These are the figures of the magnetic order that is given, and can change much with that order.", "The remaining notes are on the crystal's structure and ground state.", "r²SCAN puts the magnetic metals Cr, Fe and Co too low in energy beside many of their compounds, so one that has been made can seem unstable, most of all where that element is among its competing phases.", "r²SCAN can give a metal moments that are too large, or that the real one lacks, and can choose the wrong order."], "values": {"plasma_frequency_eV": 4.29, "rms_fermi_velocity_1e5_m_per_s": 3.75, "resistivity_times_mean_free_path_1e-16_ohm_m2": 11.3, "spin_polarisation_of_current_percent": -13}, "structure": {"cell": {"a": 5.945}, "sites": [["V", "4a", 0, 0, 0], ["Mo", "4b", 0.5, 0.5, 0.5], ["Cr", "4c", 0.25, 0.25, 0.25], ["Mn", "4d", 0.75, 0.75, 0.75]], "relaxed_in": "r²SCAN", "starting_structure": "a calculated one from the Alexandria database"}, "ground_state": {"method": "r²SCAN", "program": "dft", "energy_above_hull_meV_per_atom": 148, "magnetic_order": "ferrimagnetic"}, "notes_on_the_results": {"notes": ["The mean plasma frequency is 2.82 eV for the majority spin and 3.22 eV for the minority spin, which add in squares. In these sums the two spins have 0.36 and 0.29 states per eV and atom, with root-mean-square velocities of 3.32 and 4.22 × 10⁵ m/s. With one relaxation time, the current's spin polarisation is 13%, in favour of the minority spin."]}, "run_times": {"this_property": ["r²SCAN single point with band energies, 7 runs (4 atoms, 16×16×16 k-mesh, spin-polarised): from 18 s (bands at 56 k-points) to 91 s (bands at 320 k-points) on 4 vCPUs, summing to 7.0 min.", "r²SCAN single point with band energies, 3 runs (4 atoms, 16×16×16 k-mesh, spin-polarised): from 19 s (bands at 816 k-points) to 28 s (bands at 1,012 k-points) on 16 vCPUs (Intel Xeon), summing to 73 s.", "BoltzTraP2, band interpolation and Boltzmann transport, 5 runs (4 atoms): from 12 s (9 bands, 56 irreducible k-points) to 94 s (10 bands, 2,024 irreducible k-points) on 4 vCPUs (AMD EPYC), summing to 2.9 min.", "Together these used 59 vCPU-minutes."]}}